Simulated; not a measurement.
{"formula": "SiB6", "space_group": "R-3m", "property": "Bader charges", "method": {"name": "r²SCAN, with Bader's analysis of the density", "program": "our DFT code", "known_error": "In our tests on over 100 crystals, our DFT code's and VASP's mean charges of an element differed by 0.01 e in the median, and by about 0.3 e at most, in perchlorates, where our DFT code's match a calculation with all the electrons."}, "notes": ["Sites are numbered by element in the order of the structure's list, and are given only where an element's atoms differ by 0.05 e or more.", "A Bader charge is not an oxidation state: in a salt it's usually smaller, and in an alloy it also counts how the atoms share the space.", "Our own script averages the atoms' charges, and gives any maximum of the density on a bond between two like atoms of a non-metal or metalloid to those atoms.", "Electrons between the atoms, as in an electride, count as an atom's unless the density has a maximum there.", "The remaining notes are on the crystal's structure and ground state.", "r²SCAN can give a metal moments that are too large, or that the real one lacks, and can choose the wrong order."], "caution": "The crystal's structure or ground state is in some doubt; see the notes after the results.", "structure": {"cell": {"a": 6.123, "c": 11.973}, "sites": [["Si", "6c", 0, 0, 0.1048], ["B", "18h", 0.1048, 0.8952, 0.3818], ["B", "18h", 0.1506, 0.8494, 0.5279]], "relaxed_in": "r²SCAN", "starting_structure": "a calculated one from the Open Quantum Materials Database"}, "values": {"mean_charges_e": {"Si": 1.79, "B": -0.3}, "charges_of_unlike_sites_e": {"B1": 0.14, "B2": -0.74}, "mean_basin_volumes_Å3": {"Si": 10.1, "B": 9.1}}, "ground_state": {"method": "r²SCAN", "program": "our DFT code", "energy_above_hull_meV_per_atom": 72, "magnetic_order": "ferromagnetic", "kind_of_order_is_decided_in_this_method": false}, "notes_on_the_results": {"notes": ["The remaining notes are on the crystal's structure and ground state.", "The magnetic order is undecided, since no order with opposed spins was tried."]}, "run_times": {"this_property": ["Our DFT code, r²SCAN single point with Bader charges (14 atoms, 640 k-points, spin-polarised): 25 s on 16 vCPUs (AMD EPYC)."]}}